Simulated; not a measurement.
{"formula": "C26H38N4O8P2", "space_group": "P-1", "property": "spin–orbit splittings at the band edges", "method": {"name": "r²SCAN with spin–orbit coupling", "program": "dft", "known_error": "In our tests on 11 semiconductors with no atom heavier than tellurium, r²SCAN's split-off energies were typically 5% under the measured ones (in Carrier and Wei, arXiv:cond-mat/0403409), while its gaps are usually too narrow, and its spin splittings have had only one test against measurement (Sakano et al., arXiv:1205.3005)."}, "notes": ["The bands, and so the gap, were made self-consistent with spin–orbit coupling, with no atom moved.", "The crystal has an inversion, which with time reversal keeps every level twofold, so no band's spins are split.", "Coordinates of k are in the reciprocal axes of the conventional cell.", "The remaining notes are on the crystal's structure and ground state.", "In a crystal of molecules, the gap in r²SCAN+rVV10 was typically 35 to 45% narrower than by G₀W₀ in our tests."], "structure": {"cell": {"a": 6.938, "b": 9.92, "c": 10.387, "alpha": 99.57, "beta": 95.45, "gamma": 108.42}, "sites": [["C", "2i", 0.0033, 0.3082, 0.4766], ["C", "2i", 0.06, 0.5689, 0.4877], ["C", "2i", 0.106, 0.8365, 0.4927], ["C", "2i", 0.1753, 0.3233, 0.4161], ["C", "2i", 0.2265, 0.3048, 0.9863], ["C", "2i", 0.2367, 0.5784, 0.4272], ["C", "2i", 0.2356, 0.4432, 0.0375], ["C", "2i", 0.2564, 0.5469, 0.9556], ["C", "2i", 0.262, 0.3594, 0.7768], ["C", "2i", 0.268, 0.4986, 0.8206], ["C", "2i", 0.2584, 0.7304, 0.1419], ["C", "2i", 0.2741, 0.785, 0.9154], ["C", "2i", 0.2911, 0.4576, 0.3912], ["H", "2i", -0.0071, 0.8887, 0.4716], ["H", "2i", 0.0633, 0.0507, 0.2024], ["H", "2i", 0.1265, 0.6564, 0.1732], ["H", "2i", 0.1817, 0.8276, 0.4055], ["H", "2i", 0.1479, 0.7397, 0.8321], ["H", "2i", 0.2087, 0.2217, 0.0452], ["H", "2i", 0.2255, 0.2308, 0.3909], ["H", "2i", 0.2253, 0.471, 0.1411], ["H", "2i", 0.2312, 0.1573, 0.8184], ["H", "2i", 0.2743, 0.3179, 0.6759], ["H", "2i", 0.2595, 0.8835, 0.9706], ["H", "2i", 0.2452, 0.838, 0.157], ["H", "2i", 0.2838, 0.5705, 0.7516], ["H", "2i", 0.2966, 0.0701, 0.2328], ["H", "2i", 0.3328, 0.6821, 0.412], ["H", "2i", 0.3978, 0.7353, 0.204], ["H", "2i", 0.4282, 0.4658, 0.3465], ["H", "2i", 0.4193, 0.8129, 0.8762], ["H", "2i", 0.4238, 0.1035, 0.4869], ["P", "2i", 0.2995, 0.964, 0.626], ["O", "2i", 0.1859, 0.0573, 0.1617], ["O", "2i", 0.2038, 0.9925, 0.7472], ["O", "2i", 0.3619, 0.1108, 0.5719], ["O", "2i", 0.4818, 0.9116, 0.6416], ["N", "2i", 0.2405, 0.2645, 0.8578], ["N", "2i", 0.2646, 0.6829, 1.0028]], "relaxed_in": "r²SCAN+rVV10", "starting_structure": "a measured one from the Crystallography Open Database"}, "values": {"r²SCAN_gap_without_the_coupling_eV": 3.07, "r²SCAN_gap_with_the_coupling_eV": 3.07, "valence_top_at": "zone-boundary point k = (0, 0, 0.5)", "conduction_bottom_at": "zone-boundary point k = (0.5, −0.5, 0)", "valence_spin_splitting_meV": 0, "valence_spin_splitting_coefficient_α_eV_Å": 0, "conduction_spin_splitting_meV": 0, "conduction_spin_splitting_coefficient_α_eV_Å": 0}, "ground_state": {"method": "r²SCAN+rVV10", "program": "dft", "energy_above_hull_meV_per_atom": 147, "magnetic_order": "none"}, "notes_on_the_results": {"notes": ["Without the coupling, neither edge is a threefold level that lies clear of the other bands, so no split-off energy is given."]}, "run_times": {"this_property": ["r²SCAN single point, 2 runs (78 atoms): 12 s (72 k-points) and 17 s (16 k-points) on 16 vCPUs.", "r²SCAN single point with band energies, 2 runs (78 atoms, 16 k-points): 51 s (bands at 87 k-points) and 52 s (bands at 67 k-points) on 16 vCPUs (Intel Xeon).", "r²SCAN+SOC single point with band energies (78 atoms, 16 k-points, with a search for the band edges over many further k-points): 62 s on 16 vCPUs (Intel Xeon).", "Together these used 52 vCPU-minutes."]}}